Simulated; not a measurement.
{"formula": "VOCl", "space_group": "Pmmn", "property": "relaxed structure and ground state", "method": {"name": "PBE+D3", "program": "dft", "in_general": "The crystal is relaxed with density functional theory in a plane-wave PAW code, using PBE+D3, with spin. That is PBE, a GGA functional, with the D3(BJ) correction for dispersion forces. DFT starts from a learned potential's guess (PET-MAD or PET-OMat) where that lies near the starting structure, and from the starting structure too where the guess goes far. A few collinear magnetic orders are tried wherever a moment survives, and the relaxation keeps the starting symmetry unless such an order lowers it. All this is at 0 K, for perfectly ordered crystals, without zero-point energy, spin–orbit coupling or a Hubbard U.", "caveats": ["The ground state's runs didn't search the filling of the open d or f shell, so a state of lower energy, perhaps with a gap, may have been missed."]}, "caution": "Some of these results are doubtful; see the notes after them.", "values": {"volume_Å3_per_atom": 15.39, "density_g_per_cm3": 3.68, "formation_energy_eV_per_atom": -1.82, "band_gap_eV": 0.0, "magnetic_order": "antiferromagnetic", "net_spin_moment_μB_per_formula_unit": 0.0, "largest_atomic_spin_moment_μB": 1.18}, "structure": {"origin_choice": 2, "cell": {"a": 3.198, "b": 3.863, "c": 7.476}, "sites": [["V", "2a", 0.25, 0.25, 0.097], ["O", "2b", 0.25, 0.75, 0.0836], ["Cl", "2b", 0.25, 0.75, 0.6727]], "relaxed_in": "PBE+D3", "starting_structure": "a measured one from the Crystallography Open Database", "before_relaxation": {"space_group": "Pmmn", "origin_choice": 2, "cell": {"a": 3.3, "b": 3.78, "c": 7.91}, "sites": [["V", "2a", 0.25, 0.25, 0.1148], ["O", "2b", 0.25, 0.75, 0.0458], ["Cl", "2b", 0.25, 0.75, 0.6721]]}}, "measured": ["Measured at an unlisted temperature: a = 3.300 Å, b = 3.780 Å and c = 7.910 Å (Haase and Brauer, Acta Crystallographica B 31, 2521, 1975; COD 2106692). The relaxed volume is 6.4% smaller. In the measured cell, the relaxed fractional coordinates put every atom within 0.30 Å of its measured place."], "notes_on_the_results": {"notes": ["Relaxed VOCl: space group Pmmn, 6 atoms in the primitive cell, 15.39 Å³ per atom, 3.68 g/cm³", "Neighbours: V has 4 O (2 at 1.93 and 2 at 2.09 Å) and 2 Cl at 2.35 Å [VO₄Cl₂ octahedron, angles 86 to 100°]. O has 4 V (2 at 1.93 and 2 at 2.09 Å). Cl has 2 V at 2.35 Å (86° apart). The shortest V–V distance is 2.90 Å.", "The strongest bonds, judged by their lengths, form layers, and the shortest contact between those is Cl–Cl at 3.60 Å.", "DFT ends in this structure both from the starting structure and from a learned potential's guess.", "Formation energy: −1.820 eV per atom, from bcc V (space group Im-3m), O₂ molecules and Cl₂ molecules.", "Magnetism: antiferromagnetic, with no net moment. Spins are opposed in half of the V–V pairs at 2.90 Å and in all at 3.20 Å. The spins form alternating (110) layers, 2.5 Å apart. The pairs that O bridges at over 140° are V–O–V at 3.86 Å (174°), all opposed. The moments within atomic spheres, whose radii are about 0.4 of each atom's shortest bond and so grow with it, are V ±1.18 μB.", "This is the lowest state found from 16 collinear starts. On one structure close to the final one, rougher runs with fewer k-points give the states these energies in meV per V, by the share of V–V pairs that are opposed: this order (half at 2.94 Å, all at 3.22 Å, all at 3.84 Å and half at 6.51 Å), −93; half at 2.94 Å, all at 3.22 Å, none at 3.84 Å and half at 6.51 Å, −91; all at 2.94 Å, none at 3.22 Å, none at 3.84 Å and all at 6.51 Å, −79; half at 2.94 Å, none at 3.22 Å, all at 3.84 Å and half at 6.51 Å, −45; parallel (1.4 μB on V), 0. With each relaxed and with the full k-points, this state lies 43 meV per V below parallel spins. The list leaves out further states, from +0.7 up.", "By our own fit to the orders' energies, the V–V pairs at 2.94 Å favour opposed spins, yet this order has half of them parallel. So a non-collinear order, which this search leaves out, may be lower on the undistorted crystal, although this order's distortion can make up for that.", "This order strains the crystal by up to 0.9%, which is averaged out in the structure above.", "Band gap (PBE+D3): none, as the valence and conduction bands overlap, by at least 0.07 eV. The density of states at the Fermi level, averaged over about 0.1 eV, is 0.18 per eV per atom."], "on_the_method": {"caveats": ["By our own fit to the orders' energies, the V–V pairs at 2.94 Å favour opposed spins, yet this order has half of them parallel. So a non-collinear order, which this search leaves out, may be lower on the undistorted crystal, although this order's distortion can make up for that."]}}, "run_times": {"this_calculation": ["PBE+D3 single point, 24 runs: from 4 s (6 atoms, 100 k-points, spin-polarised) to 19 s (12 atoms, 108 k-points, spin-polarised, light settings) on 4 vCPUs, summing to 4.3 min.", "PBE+D3 single point, 2 runs (24 atoms, spin-polarised, light settings): 6 s (54 k-points) and 7 s (56 k-points) on 16 vCPUs (Intel Xeon).", "PBE+D3 relaxation, 12 runs (spin-polarised): from 11 s (6 atoms, 336 k-points, 9 steps) to 39 s (6 atoms, 900 k-points, 8 steps) on 16 vCPUs, summing to 4.8 min.", "PBE+D3 relaxation, 2 runs (6 atoms, spin-polarised): 11 s (144 k-points, 5 steps) and 26 s (384 k-points, 12 steps) on 4 vCPUs (AMD EPYC).", "PBE+D3 single point with band energies, 3 runs (12 atoms, 500 k-points, spin-polarised): from 8 s (bands at 8 k-points) to 14 s (bands at 45 k-points) on 16 vCPUs, summing to 36 s.", "s-dftd3, D3 dispersion energies at several volumes (6 atoms): 1 s on 4 vCPUs (AMD EPYC).", "Together these used 1.8 vCPU-hours."]}}